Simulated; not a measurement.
{"material": "amorphous SiO₂/largely crystalline HfO₂ with an oxide layer of 75% Nb and 25% Ca", "family": "dipole layers between amorphous silica and largely crystalline hafnia", "design": {"dopant": "Ca", "codopant": "Nb", "share": 75}, "added_cations_1e14_per_cm2": {"Ca": 1.81, "Nb": 5.44}, "method": "Learned potentials made this structure. NEP89 quenched the two films, and PET-MAD relaxed them, and then, with every mass set to 25 u, melted the middle of the stack at 5000 K, held it at 3200 K for 4.5 ps, cooled it to 1400 K in 9 ps and then to 100 K, and relaxed it. r²SCAN at 500 eV (PAW, Γ point, dipole correction) then relaxed it for up to 12 steps, towards 0.12 eV/Å. Atoms tagged 0 stayed where the potentials put them, and those tagged 2 moved as one body. The undoped stacks' and crystalline oxides' values were calculated beforehand in the DFT code, with the same PAW files. A threshold shift is the vacuum step of a blank, which is the same stack with a layer of HfO₂, less this stack's.", "check_against_measurements": "This method missed its check: for six elements, differences between mean shifts were 0.32 V off, where 0.25 was allowed and predicting no change gives 0.44. That supports a large change's direction, and not its size. The other quantities are unchecked. No measured shift was compared for Ca. No measured shift was compared for Nb.", "limits": "There is no silicon channel, gate metal or fixed charge, and the layer was put at the interface by hand. The potentials have no explicit long-range electrostatics. PET-MAD's energies favour large dipoles more than r²SCAN's do, so it probably exaggerates differences between layers. The slab's free faces can set its gap. The melt's height is fixed by an assumed volume for each oxide, which the added thickness mostly repeats.", "note": "This is one small glass. Its step scatters from glass to glass by 0.6 to 1.2 V, depending on the layer, so only the mean of many is a prediction. A state's shares are as the DFT code divides it among the atoms, and another division would give other shares.", "zero_of_the_shifts": "The blank only adds HfO₂ to HfO₂, which should shift nothing, yet its vacuum step lies 0.26 ± 0.05 V from that of the stack with no layer, for an unknown cause. So the zero of these shifts is unsure by about that much, and those from the blank were mostly more negative than the measured ones.", "threshold_shift_of_all_cells_V": {"mean": -0.289, "standard_error": 0.073, "cells": 126, "mean_from_the_stack_with_no_layer": -0.029}, "r2SCAN": {"vacuum_step_hafnia_less_silica_eV": -3.543, "slab_gap_eV": 1.254, "highest_filled_state_shares": {"O": 0.95, "Si": 0.05, "Hf": 0.0, "Ca": 0.0, "Nb": 0.0}, "lowest_empty_state_shares": {"O": 0.32, "Si": 0.0, "Hf": 0.05, "Ca": 0.01, "Nb": 0.62}, "threshold_shift_V": 1.752, "largest_force_left_eV_per_angstrom": 0.103, "dopants": {"Ca": {"effective_coordination_number": 4.84, "oxygen_bond_angstrom": 2.339, "share_of_its_oxygens_on_Si": 0.08, "share_of_its_oxygens_on_Hf": 0.5}, "Nb": {"effective_coordination_number": 4.56, "oxygen_bond_angstrom": 1.904, "share_of_its_oxygens_on_Si": 0.16, "share_of_its_oxygens_on_Hf": 0.56}}, "Si_O_Si_bridges": 46, "oxygens_on_one_Si": 5, "O_O_bonds": 0}, "structure_from_the_learned_potentials": {"cell_angstrom": [10.5, 10.5, 30.0], "elements": "O O Si O Si O Si O O O O Si O Si O O Si O O O O O O Si O O O O Si O O O Si Si Si O O Si O O Si O Si O O Si Si O O Si O Si Si O Si Si O O O O O O O O O O O Si O O Si Si Hf O O Hf O Hf Hf O O O O O O Hf O Hf O O O O O Hf Hf O Hf Hf O O Hf Hf O O Hf Hf Hf O O Hf O Hf O O O O O O Hf Hf O O O Hf O Hf O O O O O O O O O O O O Hf O O O Hf Hf O O Ca O O Nb O O O O O Ca O Nb O O Nb O Nb O O Nb O Nb O", "tags": "1110001100010010101011111100111101111010010011000101000010111001101101012222221122122222112122221221112112112121112222121212112111211111211211211111111111111111111111111", "positions_angstrom": [[7.14, 3.022, 10.635], [3.012, 5.52, 10.577], [0.024, 7.698, 12.541], [10.055, 2.446, 9.253], [4.059, 4.326, 6.303], [10.076, 6.903, 8.095], [2.305, 6.82, 11.12], [8.54, 2.741, 12.86], [9.13, 8.247, 6.216], [6.52, 6.773, 8.058], [8.006, 0.011, 6.148], [4.996, 7.93, 11.742], [5.602, 4.932, 6.237], [1.937, 6.441, 5.995], [1.318, 7.475, 10.011], [5.473, 0.71, 6.885], [5.419, 5.265, 13.566], [7.048, 4.171, 8.29], [5.382, 6.613, 12.657], [9.766, 10.467, 8.001], [9.337, 0.349, 10.459], [5.674, 7.989, 10.276], [5.346, 9.353, 12.463], [2.981, 1.274, 9.843], [4.91, 4.296, 9.829], [9.233, 6.863, 11.995], [3.003, 5.303, 5.457], [2.064, 6.485, 7.62], [10.159, 2.658, 12.624], [3.962, 4.902, 14.252], [2.983, 2.824, 10.195], [1.302, 6.698, 12.4], [3.913, 1.186, 6.729], [8.594, 6.283, 10.586], [6.482, 4.28, 9.827], [7.18, 7.82, 16.486], [10.493, 8.124, 14.125], [9.46, 9.825, 6.511], [6.118, 3.932, 12.942], [7.665, 1.368, 8.343], [1.809, 9.397, 6.252], [8.24, 7.677, 9.799], [6.841, 5.403, 7.234], [6.835, 9.361, 8.261], [6.314, 9.271, 18.894], [0.087, 3.885, 9.857], [6.793, 7.977, 9.117], [0.389, 10.054, 5.727], [3.007, 0.001, 6.02], [4.985, 0.432, 12.246], [3.948, 2.685, 6.011], [3.183, 4.298, 9.426], [1.074, 7.456, 8.456], [0.328, 6.162, 5.69], [9.141, 1.09, 9.017], [9.542, 6.713, 6.568], [4.245, 0.964, 13.632], [3.537, 4.511, 7.784], [4.156, 0.612, 10.842], [6.36, 1.298, 12.346], [9.53, 5.142, 9.91], [3.166, 1.264, 8.175], [1.465, 8.93, 7.815], [1.417, 4.332, 9.121], [3.402, 7.926, 11.548], [2.218, 7.992, 5.49], [0.274, 9.128, 11.8], [7.028, 2.764, 12.215], [8.254, 5.712, 6.455], [1.594, 0.485, 10.303], [6.946, 0.243, 7.391], [0.276, 0.131, 11.21], [9.854, 8.774, 24.106], [2.85, 2.277, 22.537], [8.099, 4.681, 24.532], [8.103, 0.867, 23.017], [9.848, 2.279, 22.534], [4.601, 0.867, 23.02], [4.532, 10.424, 19.047], [8.121, 1.144, 20.836], [2.851, 7.525, 22.52], [1.102, 9.919, 24.538], [8.065, 8.856, 20.685], [8.105, 9.923, 24.538], [9.852, 4.998, 22.718], [6.353, 8.776, 24.11], [6.351, 10.252, 22.728], [1.104, 6.113, 23.0], [2.834, 9.212, 18.839], [0.921, 0.181, 17.071], [4.599, 9.923, 24.543], [1.063, 8.914, 20.616], [9.857, 7.525, 22.518], [2.853, 3.53, 24.118], [6.352, 3.534, 24.114], [8.1, 2.237, 24.49], [2.871, 2.543, 20.395], [9.85, 3.532, 24.116], [9.854, 10.252, 22.722], [9.261, 2.815, 16.322], [3.454, 4.13, 15.98], [4.536, 5.18, 19.202], [4.604, 2.235, 24.494], [6.459, 3.961, 18.874], [6.271, 7.856, 20.401], [1.102, 0.866, 23.016], [9.89, 2.535, 20.43], [1.044, 6.361, 20.807], [1.102, 7.477, 24.476], [9.848, 7.817, 20.379], [1.102, 4.675, 24.534], [1.173, 5.152, 19.116], [4.598, 3.696, 20.628], [2.804, 1.2, 18.954], [6.352, 4.999, 22.712], [8.105, 7.483, 24.472], [6.347, 2.278, 22.533], [2.854, 4.996, 22.72], [2.83, 7.838, 20.399], [8.103, 6.116, 22.998], [9.827, 6.454, 18.828], [4.604, 4.68, 24.534], [8.113, 6.31, 20.771], [2.852, 8.774, 24.108], [1.034, 1.148, 20.84], [8.002, 10.348, 19.23], [1.098, 2.232, 24.491], [4.562, 8.946, 20.616], [9.745, 9.241, 18.82], [9.619, 5.611, 15.169], [6.354, 7.528, 22.52], [1.413, 4.749, 16.66], [9.775, 4.022, 18.897], [0.359, 3.278, 13.988], [9.871, 0.042, 15.139], [6.33, 6.472, 18.846], [4.606, 7.482, 24.472], [2.91, 3.93, 18.744], [6.302, 2.548, 20.465], [2.852, 10.25, 22.724], [2.829, 6.412, 18.973], [4.604, 1.153, 20.83], [4.603, 6.114, 22.999], [1.156, 10.374, 19.141], [2.396, 2.347, 15.713], [4.639, 5.415, 17.088], [6.744, 2.45, 17.011], [0.231, 3.57, 11.46], [9.872, 1.296, 18.806], [3.718, 1.046, 15.451], [8.02, 0.412, 17.15], [4.518, 0.258, 16.929], [6.305, 1.302, 18.908], [6.333, 5.636, 14.898], [0.219, 1.146, 12.5], [9.4, 7.28, 16.722], [7.141, 5.551, 10.672], [0.928, 9.303, 15.357], [4.624, 6.416, 20.844], [7.992, 5.238, 17.24], [6.478, 6.214, 16.678], [8.115, 3.685, 20.68], [9.702, 0.998, 16.717], [0.968, 8.069, 16.63], [4.877, 2.73, 15.908], [8.158, 5.062, 19.279], [2.602, 9.942, 14.972], [10.475, 4.154, 15.568], [1.128, 3.688, 20.544]]}, "structure_after_r2SCAN": {"cell_angstrom": [10.5, 10.5, 30.0], "elements": "O O Si O Si O Si O O O O Si O Si O O Si O O O O O O Si O O O O Si O O O Si Si Si O O Si O O Si O Si O O Si Si O O Si O Si Si O Si Si O O O O O O O O O O O Si O O Si Si Hf O O Hf O Hf Hf O O O O O O Hf O Hf O O O O O Hf Hf O Hf Hf O O Hf Hf O O Hf Hf Hf O O Hf O Hf O O O O O O Hf Hf O O O Hf O Hf O O O O O O O O O O O O Hf O O O Hf Hf O O Ca O O Nb O O O O O Ca O Nb O O Nb O Nb O O Nb O Nb O", "tags": "1110001100010010101011111100111101111010010011000101000010111001101101012222221122122222112122221221112112112121112222121212112111211111211211211111111111111111111111111", "positions_angstrom": [[7.062, 2.932, 10.558], [2.985, 5.51, 10.583], [-0.023, 7.653, 12.491], [10.055, 2.446, 9.253], [4.059, 4.326, 6.303], [10.076, 6.903, 8.095], [2.268, 6.811, 11.101], [8.458, 2.703, 12.784], [9.13, 8.247, 6.216], [6.52, 6.773, 8.058], [8.006, 0.011, 6.148], [4.932, 7.894, 11.674], [5.602, 4.932, 6.237], [1.937, 6.441, 5.995], [1.25, 7.459, 10.023], [5.473, 0.71, 6.885], [5.216, 5.141, 13.361], [7.048, 4.171, 8.29], [5.257, 6.53, 12.533], [9.766, 10.467, 8.001], [9.33, 0.351, 10.465], [5.642, 7.974, 10.24], [5.316, 9.284, 12.447], [2.969, 1.263, 9.823], [4.893, 4.314, 9.836], [9.221, 6.794, 11.949], [3.003, 5.303, 5.457], [2.064, 6.485, 7.62], [10.084, 2.66, 12.57], [3.724, 4.765, 13.964], [3.001, 2.805, 10.21], [1.296, 6.7, 12.408], [3.913, 1.186, 6.729], [8.577, 6.237, 10.543], [6.458, 4.252, 9.801], [6.818, 7.669, 16.321], [10.324, 7.968, 14.095], [9.46, 9.825, 6.511], [5.992, 3.828, 12.81], [7.665, 1.368, 8.343], [1.809, 9.397, 6.252], [8.223, 7.653, 9.809], [6.841, 5.403, 7.234], [6.835, 9.361, 8.261], [5.983, 9.082, 18.693], [0.084, 3.882, 9.828], [6.793, 7.977, 9.117], [0.389, 10.054, 5.727], [3.007, 0.001, 6.02], [4.947, 0.348, 12.171], [3.948, 2.685, 6.011], [3.178, 4.287, 9.419], [1.074, 7.456, 8.456], [0.328, 6.162, 5.69], [9.141, 1.09, 9.017], [9.542, 6.713, 6.568], [4.097, 0.87, 13.497], [3.537, 4.511, 7.784], [4.163, 0.549, 10.765], [6.313, 1.214, 12.346], [9.516, 5.121, 9.847], [3.166, 1.264, 8.175], [1.465, 8.93, 7.815], [1.429, 4.307, 9.118], [3.342, 7.954, 11.485], [2.218, 7.992, 5.49], [0.249, 9.136, 11.862], [6.951, 2.682, 12.127], [8.254, 5.712, 6.455], [1.586, 0.485, 10.331], [6.946, 0.243, 7.391], [0.263, 0.128, 11.221], [9.509, 8.576, 23.877], [2.505, 2.079, 22.308], [7.754, 4.483, 24.304], [7.757, 0.668, 22.789], [9.503, 2.081, 22.306], [4.256, 0.668, 22.792], [4.221, 10.245, 18.84], [7.796, 0.947, 20.635], [2.505, 7.326, 22.292], [0.757, 9.72, 24.309], [7.743, 8.662, 20.464], [7.76, 9.725, 24.31], [9.507, 4.799, 22.489], [6.007, 8.577, 23.881], [6.005, 10.053, 22.5], [0.758, 5.914, 22.772], [2.53, 9.035, 18.622], [0.626, 0.107, 16.873], [4.253, 9.724, 24.315], [0.735, 8.718, 20.38], [9.512, 7.327, 22.289], [2.507, 3.332, 23.89], [6.006, 3.335, 23.885], [7.754, 2.039, 24.261], [2.542, 2.361, 20.173], [9.505, 3.333, 23.888], [9.508, 10.053, 22.494], [8.855, 2.621, 16.081], [3.146, 4.015, 15.67], [4.206, 4.983, 18.981], [4.258, 2.037, 24.265], [6.121, 3.778, 18.658], [5.938, 7.668, 20.183], [0.757, 0.668, 22.788], [9.562, 2.343, 20.198], [0.694, 6.17, 20.575], [0.756, 7.278, 24.248], [9.523, 7.618, 20.142], [0.757, 4.477, 24.306], [0.856, 4.945, 18.86], [4.275, 3.504, 20.421], [2.482, 1.016, 18.743], [6.007, 4.8, 22.484], [7.759, 7.284, 24.243], [6.002, 2.079, 22.305], [2.508, 4.797, 22.492], [2.501, 7.645, 20.168], [7.757, 5.917, 22.77], [9.458, 6.274, 18.588], [4.258, 4.481, 24.306], [7.774, 6.116, 20.557], [2.506, 8.575, 23.88], [0.696, 0.946, 20.616], [7.678, 10.158, 19.021], [0.752, 2.034, 24.262], [4.23, 8.751, 20.415], [9.42, 9.045, 18.591], [9.232, 5.559, 15.025], [6.009, 7.33, 22.291], [1.019, 4.623, 16.597], [9.451, 3.825, 18.661], [0.176, 3.324, 13.976], [9.597, -0.169, 14.965], [5.993, 6.284, 18.646], [4.26, 7.283, 24.243], [2.588, 3.737, 18.562], [5.983, 2.372, 20.245], [2.506, 10.051, 22.496], [2.502, 6.228, 18.752], [4.281, 0.962, 20.612], [4.257, 5.916, 22.771], [0.844, 10.185, 18.915], [2.136, 2.212, 15.492], [4.288, 5.254, 16.873], [6.398, 2.199, 16.78], [0.196, 3.589, 11.447], [9.514, 1.106, 18.589], [3.475, 0.933, 15.265], [7.707, 0.171, 16.939], [4.318, 0.2, 16.769], [6.025, 1.112, 18.718], [6.048, 5.488, 14.746], [0.19, 1.163, 12.506], [9.076, 7.296, 16.486], [7.144, 5.482, 10.681], [0.74, 9.195, 15.259], [4.287, 6.221, 20.626], [7.667, 5.05, 17.047], [6.152, 6.05, 16.505], [7.793, 3.49, 20.452], [9.356, 0.829, 16.491], [0.715, 8.004, 16.571], [4.579, 2.673, 15.7], [7.838, 4.879, 19.048], [2.439, 9.796, 14.864], [10.043, 4.103, 15.509], [0.79, 3.487, 20.315]]}, "run_times": ["melt and quench of 2 cells with the learned potential PET-MAD, 64 runs (169 atoms): 3,051 to 6,367 s each on 4 vCPUs (AMD EPYC).", "r²SCAN relaxation, 128 runs (169 atoms): 98 to 828 s each on 16 vCPUs (AMD EPYC, Intel Xeon).", "HSE06 single point, 3 runs (169 atoms): 492 to 898 s each on 16 vCPUs (AMD EPYC, Intel Xeon)."]}